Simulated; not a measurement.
{"formula": "BiNbO4", "space_group": "Pnna", "property": "relaxed structure and ground state", "method": {"name": "r²SCANh", "program": "dft", "in_general": "The crystal is relaxed with density functional theory in a plane-wave PAW code, using r²SCANh, a hybrid of r²SCAN with a tenth of exact exchange, with spin. DFT starts from a learned potential's guess (PET-MAD or PET-OMat) where that lies near the starting structure, and from the starting structure too where the guess goes far. A few collinear magnetic orders are tried wherever a moment survives, and the relaxation keeps the starting symmetry unless such an order lowers it. All this is at 0 K, for perfectly ordered crystals, without zero-point energy, spin–orbit coupling, a Hubbard U or long-range dispersion forces. Here r²SCAN relaxes each crystal first and searches its magnetic orders. r²SCANh then relaxes it again on a coarser k-mesh, and its energy is corrected to the usual mesh by the change that r²SCAN shows between the two. That leaves an error of about 2 meV per atom in an insulator, and up to 20 in a metal. Where both functionals give a crystal no moments and a gap of over 0.15 eV, and r²SCAN shows that the coarser mesh displaces its structure, that is corrected in the same way.", "caveats": ["Spin–orbit coupling, which is left out, may narrow this gap. In our tests on 266 insulators with bismuth, pooled over methods from PBE and r²SCAN to hybrids and G₀W₀, it took 0.45 eV off the gap in the median, and up to 1.7."]}, "values": {"volume_Å3_per_atom": 13.89, "density_g_per_cm3": 7.29, "formation_energy_eV_per_atom": -2.298, "band_gap_eV": 4.3, "least_direct_gap_eV": 4.37, "magnetic_order": "none"}, "structure": {"cell": {"a": 5.693, "b": 11.715, "c": 5.001}, "sites": [["Bi", "4c", 0.25, 0, 0.217], ["Nb", "4d", 0.6508, 0.25, 0.25], ["O", "8e", 0.0829, 0.0984, 0.914], ["O", "8e", 0.1438, 0.6948, 0.0044]], "relaxed_in": "r²SCANh", "starting_structure": "a measured one from the Crystallography Open Database", "before_relaxation": {"space_group": "Pnna", "cell": {"a": 5.683, "b": 11.717, "c": 4.985}, "sites": [["Bi", "4c", 0.25, 0, 0.2186], ["Nb", "4d", 0.6502, 0.25, 0.25], ["O", "8e", 0.083, 0.097, 0.907], ["O", "8e", 0.145, 0.686, 0.005]]}}, "measured": ["Measured at an unlisted temperature: a = 5.683 Å, b = 11.717 Å and c = 4.985 Å (Lee et al., Journal of Solid State Chemistry 174, 310, 2003; COD 1532718). The relaxed volume is 0.5% larger. In the measured cell, the relaxed fractional coordinates put every atom within 0.11 Å of its measured place."], "notes_on_the_results": {"notes": ["Relaxed BiNbO₄: space group Pnna, 24 atoms in the primitive cell, 13.89 Å³ per atom, 7.29 g/cm³", "Neighbours: Bi has 6 O (2 at 2.13, 2 at 2.31 and 2 at 2.74 Å). Nb has 6 O (2 at 1.84, 2 at 1.99 and 2 at 2.18 Å) [NbO₆ octahedron, uneven bonds, angles 79 to 101°]. O1 has 1 Nb at 1.99 Å and 2 Bi at 2.13 and 2.31 Å. O2 has 2 Nb at 1.84 and 2.18 Å (141° apart) and 1 Bi at 2.74 Å. The shortest Bi–Bi distance is 3.58 Å, Bi–Nb 3.72 Å and Nb–Nb 3.79 Å.", "Formation energy: −2.298 eV per atom, from rhombohedral Bi (space group R-3m), bcc Nb (space group Im-3m) and O₂ molecules.", "Magnetism: no moments.", "r²SCAN had relaxed the crystal to 14.00 Å³ per atom.", "Band gap (r²SCANh): 4.30 eV, indirect, from a point near k = (0, 0, 0.33) to a point near k = (0.22, 0, 0). The least direct gap is 4.37 eV, at a point near k = (0.08, 0, 0). Spin–orbit coupling, which is left out, may narrow this gap. In our tests on 266 insulators with bismuth, pooled over methods from PBE and r²SCAN to hybrids and G₀W₀, it took 0.45 eV off the gap in the median, and up to 1.7. On this structure r²SCAN's gap is 3.52 eV, from Γ to a point near k = (0.22, 0, 0), and its least direct gap is 3.59 eV. Here k is in the reciprocal axes of the conventional cell."]}, "run_times": {"this_calculation": ["r²SCAN single point, 2 runs (24 atoms): 25 s (8 k-points) and 75 s (24 k-points, spin-polarised) on 4 vCPUs (Intel Xeon).", "r²SCAN single point, 2 runs (24 atoms, 120 k-points): 10 to 12 s each on 16 vCPUs.", "r²SCAN relaxation (24 atoms, 24 k-points, 7 steps): 15 s on 16 vCPUs (Intel Xeon).", "r²SCANh relaxation (24 atoms, 8 k-points, 6 steps): 26 s on 16 vCPUs (AMD EPYC).", "r²SCAN single point with band energies (24 atoms, 24 k-points, bands at 71 k-points): 8 s on 16 vCPUs (AMD EPYC).", "r²SCAN single point with band energies, 2 runs (24 atoms, 24 k-points): 14 s (bands at 16 k-points) and 16 s (bands at 19 k-points) on 4 vCPUs (Intel Xeon).", "r²SCANh single point with band energies (24 atoms, 18 k-points, bands at 4 k-points): 22 s on 16 vCPUs (AMD EPYC).", "Together these used 33 vCPU-minutes."]}}